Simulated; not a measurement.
{"formula": "Fe5Co3", "space_group": "Immm", "property": "electric field gradients and quadrupole couplings", "method": {"name": "r²SCAN", "program": "dft", "known_error": "In our tests on 74 crystals, none a known magnet or with a U, 83 quadrupole couplings lay typically 10% from the measured ones, but small ones can be far off, and in four salts with nearly degenerate d orbitals Fe's Mössbauer splittings were mostly 1.6 to 3 times too large."}, "notes": ["The gradients are for atoms at rest. Vzz is the tensor's principal value of largest size. A coupling is the size of eQVzz/h, for the isotope's tabulated quadrupole moment Q (Stone, IAEA, INDC(NDS)-0833, 2021). A site's number counts its element's sites in the structure's order.", "The gradients are those of the magnetic state, whose order, uneven filling of the orbitals or slight distortion can give a site a gradient or an asymmetry that the structure's symmetry forbids. Where it makes a site's atoms differ, the largest is given. An NQR line leaves out the hyperfine field of that order, which would split it.", "The remaining notes are on the crystal's structure and ground state.", "r²SCAN puts the magnetic metals Cr, Fe and Co too low in energy beside many of their compounds, so one that has been made can seem unstable, most of all where that element is among its competing phases.", "r²SCAN can give a metal moments that are too large, or that the real one lacks, and can choose the wrong order."], "caution": "Some of these results are doubtful; see the notes after them.", "structure": {"cell": {"a": 2.834, "b": 4.012, "c": 16.151}, "sites": [["Fe", "2a", 0, 0, 0], ["Fe", "4i", 0, 0, 0.2478], ["Fe", "4j", 0.5, 0, 0.3759], ["Co", "2c", 0.5, 0.5, 0], ["Co", "4j", 0.5, 0, 0.1241]], "relaxed_in": "r²SCAN", "starting_structure": "a calculated one from the Alexandria database"}, "values": {"sites": {"Fe1": {"Vzz_1e21_V_per_m2": 0.17, "asymmetry": 0.39}, "Fe2": {"Vzz_1e21_V_per_m2": 2.11, "asymmetry": 0.47}, "Fe3": {"Vzz_1e21_V_per_m2": -0.74, "asymmetry": 0.52}, "Co1": {"Vzz_1e21_V_per_m2": 0.12, "asymmetry": 0.12, "Vzz_axis": "along c", "isotope": "59Co", "quadrupole_coupling_size_MHz": 1.22, "highest_NQR_line_MHz": 0.261}, "Co2": {"Vzz_1e21_V_per_m2": 0.31, "asymmetry": 0.48, "Vzz_axis": "along a", "isotope": "59Co", "quadrupole_coupling_size_MHz": 3.2, "highest_NQR_line_MHz": 0.669}}}, "ground_state": {"method": "r²SCAN", "program": "dft", "energy_above_hull_meV_per_atom": 1, "magnetic_order": "ferromagnetic"}, "notes_on_the_results": {"notes": ["At Co1, a coarser mesh of k-points changes the gradient by 13%.", "By Löwdin's projections, Co1's d orbitals hold 7.78 electrons, and dxy + dx²−y² − (dxz + dyz)/2 − dz² is 0.00, with z along the axis of Vzz; Co2's d orbitals hold 7.78 electrons, and dxy + dx²−y² − (dxz + dyz)/2 − dz² is 0.00, with z along the axis of Vzz. These counts move charge from anions to cations, so they compare only between sites with like neighbours, and to about 0.03 electron. A positive imbalance makes Vzz more positive, but uneven p orbitals, which aren't counted, often outweigh it.", "At Fe1, Fe2 and Fe3, a coarser mesh of k-points may change the gradient by up to a quarter, or by 0.04 × 10²¹ V/m² where it is small."]}, "run_times": {"this_property": ["r²SCAN single point with electric field gradients, 2 runs (8 atoms, spin-polarised): 97 s (2,160 k-points) and 3.1 min (4,320 k-points) on 16 vCPUs (Intel Xeon).", "r²SCAN single point (8 atoms, 960 k-points, spin-polarised): 47 s on 16 vCPUs (Intel Xeon).", "Together these used 88 vCPU-minutes."]}}